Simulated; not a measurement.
{"formula": "TlLa2CuS4", "space_group": "Cmcm", "property": "electric field gradients and quadrupole couplings", "method": {"name": "r²SCAN+rVV10", "program": "dft", "known_error": "In our tests on 74 crystals, 83 quadrupole couplings of various elements lay typically 10% from the measured ones, and within 25% four times in five, though small ones can be far off."}, "notes": ["The gradients are for atoms at rest. Vzz is the tensor's principal value of largest size. A coupling is the size of eQVzz/h, for the isotope's tabulated quadrupole moment Q (Stone, IAEA, INDC(NDS)-0833, 2021). A site's number counts its element's sites in the structure's order.", "Spin–orbit coupling is left out, which can move the gradients at and beside Tl. In our tests it moved some heavy elements' by next to nothing, and Bi's in Bi₂Se₃ by over half.", "We haven't compared a gradient at Tl with measurement, so the known error doesn't cover it.", "The remaining notes are on the crystal's structure and ground state.", "r²SCAN+rVV10 puts Cu's and Ag's filled d levels too high, so such a compound's gap is typically 0.6 to 1.1 eV too narrow, and can close."], "caution": "Some of these results are doubtful; see the notes after them.", "values": {"sites": {"Tl": {"Vzz_1e21_V_per_m2": 5.17, "asymmetry": 0.16}, "La": {"Vzz_1e21_V_per_m2": 1.5, "asymmetry": 0.06, "isotope": "139La", "quadrupole_coupling_size_MHz": 7.45, "highest_NQR_line_MHz": 1.6}, "Cu": {"Vzz_1e21_V_per_m2": -1.23, "asymmetry": 0.39, "Vzz_axis": "along a", "isotope": "63Cu", "quadrupole_coupling_size_MHz": 6.54, "highest_NQR_line_MHz": 3.35}, "S1": {"Vzz_1e21_V_per_m2": -0.88, "asymmetry": 0.77, "isotope": "33S", "quadrupole_coupling_size_MHz": 1.48, "highest_NQR_line_MHz": 0.808}, "S2": {"Vzz_1e21_V_per_m2": 6.56, "asymmetry": 0.97, "isotope": "33S", "quadrupole_coupling_size_MHz": 11.0, "highest_NQR_line_MHz": 6.31}, "S3": {"Vzz_1e21_V_per_m2": 3.04, "asymmetry": 0.7, "isotope": "33S", "quadrupole_coupling_size_MHz": 5.09, "highest_NQR_line_MHz": 2.75}}}, "structure": {"cell": {"a": 4.126, "b": 14.111, "c": 14.064}, "sites": [["Tl", "4c", 0, 0.1045, 0.25], ["La", "8f", 0, 0.3655, 0.061], ["Cu", "4c", 0, 0.8351, 0.25], ["S", "4a", 0, 0, 0], ["S", "4c", 0, 0.4267, 0.25], ["S", "8f", 0, 0.2624, 0.617]], "relaxed_in": "r²SCAN+rVV10", "starting_structure": "a calculated one from the Alexandria database"}, "ground_state": {"method": "r²SCAN+rVV10", "program": "dft", "energy_above_hull_meV_per_atom": 25, "magnetic_order": "none"}, "notes_on_the_results": {"notes": ["By Löwdin's projections, Cu's d orbitals hold 9.76 electrons, and dxy + dx²−y² − (dxz + dyz)/2 − dz² is −0.03, with z along the axis of Vzz. These counts move charge from anions to cations, so they compare only between sites with like neighbours, and to about 0.03 electron. A positive imbalance makes Vzz more positive, but uneven p orbitals, which aren't counted, often outweigh it.", "Where the asymmetry is near 1, Vzz's sign and axis say little."]}, "run_times": {"this_property": ["r²SCAN+rVV10 single point with electric field gradients (16 atoms, 96 k-points): 23 s on 16 vCPUs (Intel Xeon).", "r²SCAN+rVV10 single point (16 atoms, 96 k-points): 16 s on 16 vCPUs (Intel Xeon).", "Together these used 10 vCPU-minutes."]}}